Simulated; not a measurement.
{"formula": "Cs3As2Br9", "space_group": "P-3m1", "property": "refractive index and optical absorption", "method": {"name": "r²SCAN+rVV10 by independent particles, moved to HSE06's gap, without excitons, local fields, phonons or spin–orbit coupling", "program": "dft", "known_error": "In our tests on 54 crystals with direct gaps over 1.2 eV, it missed the refractive index measured below the gap by 3% on average, while Abbe numbers were about a quarter too high, and absorption near the edge was often only half the measured."}, "notes": ["The onsets share the error of HSE06's gap. In our tests on 150 semiconductors to which it gave 1 to 4 eV, HSE06 missed the measured gap by 0.3 eV on average, and was up to about 1 eV too narrow in ionic ones.", "The remaining notes are on the crystal's structure and ground state.", "The gap of a halide in r²SCAN+rVV10 is typically 25 to 35% too narrow, by our tests."], "structure": {"cell": {"a": 7.634, "c": 9.359}, "sites": [["Cs", "1a", 0, 0, 0], ["Cs", "2d", "1/3", "2/3", 0.3245], ["As", "2d", "1/3", "2/3", 0.8114], ["Br", "3e", 0.5, 0, 0], ["Br", "6i", 0.1735, 0.8265, 0.6674]], "relaxed_in": "r²SCAN+rVV10", "starting_structure": "a calculated one from the Open Quantum Materials Database"}, "values": {"refractive_index_at_long_wavelengths": 2.24, "electronic_permittivity": 5.02, "refractive_index_at_589_nm": 2.48, "refractive_index_at_589_nm_by_polarisation": {"across c": 2.47, "along c": 2.5}, "birefringence_at_long_wavelengths": 0.011, "birefringence_at_589_nm": 0.03, "abbe_number": null, "onset_of_direct_absorption_at_1_per_μm_eV": 2.6, "onset_above_band_gap_eV": 0.05, "onset_of_direct_absorption_at_10_per_μm_eV": 2.91, "direct_absorption_at_589_nm_per_μm": 0, "efficiency_of_an_ideal_solar_cell_0.5_μm_thick_by_direct_absorption_percent": 10.2}, "ground_state": {"method": "r²SCAN+rVV10", "program": "dft", "energy_above_hull_meV_per_atom": 0, "magnetic_order": "none"}, "notes_on_the_results": {"notes": ["Every transition is moved up by 0.45 eV, which makes the least direct gap 2.55 eV, as in HSE06. That is also its band gap.", "The transition across r²SCAN+rVV10's least direct gap, at Γ, is allowed: its Kane energy 2|p|²/m is 2.11 eV, as a mean over polarisations (0.00 across c and 6.3 along c).", "Some polarisation reaches 1 per μm at 2.55 eV, and at 2.84 eV all of them do, a spread of 0.29 eV. By axis, it is first reached at 2.84 eV across c and 2.55 eV along c.", "Up to 10 eV, the mean ε₂, smoothed by 0.1 eV, has peaks of 8.3 at 3.7 eV, 5.4 at 4.8 eV and 5.3 at 8.3 eV.", "The mean index rises by 0.3157 from 656 to 486 nm, for an Abbe number of 4.7, which doesn't count, since the crystal absorbs at or near those wavelengths.", "Sunlight (AM1.5G) offers 5.6 mA/cm² above the band gap of 2.55 eV, of which a film 500 nm thick on a mirror, with no reflection at its front, absorbs 4.9. With only the radiative loss of a perfect absorber with that gap, a film's efficiency would be 10.2%.", "The remaining notes are on the crystal's structure and ground state.", "The crystal's relaxation began in space group P321 with 14 atoms in the primitive cell, and ended within 0.03 Å of the higher symmetry of space group P-3m1."]}, "run_times": {"this_property": ["HSE06 single point with band energies (14 atoms, 18 k-points, bands at 3 k-points): 28 s on 16 vCPUs (Intel Xeon).", "r²SCAN+rVV10 single point with independent-particle optics (14 atoms, 36 k-points, 141 bands, k·p interpolation between the k-points): 50 s on 4 vCPUs (Intel Xeon).", "r²SCAN+rVV10 single point with independent-particle optics (14 atoms, 36 k-points, 1 k-point for the optics, 29 empty bands): 32 s on 4 vCPUs (Intel Xeon).", "Together these used 13 vCPU-minutes."]}}